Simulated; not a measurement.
{"formula": "Rb2CrSe3", "space_group": "Cmcm", "property": "magnetic ground state among collinear orders", "method": {"name": "r²SCAN+rVV10", "program": "dft", "known_error": "On metals of V to Ni other than oxides and halides in our tests, it told rightly whether a magnet has a net moment or is an antiferromagnet in 82 of 96, made strong magnets' net moments 14% too large on average, and gave moments to 13 of 22 that have no magnetic order. Its competing phases and elements may have used any of our builds. Put on one zero, their energies agreed within 0.13 meV per atom in nine of ten, but about one magnetic run in fifty ended in another state."}, "notes": ["The moments are spins alone, and a site's is that within a sphere whose radius is about 0.4 of its atom's shortest bond.", "A label such as Se1 counts that element's sites, in the structure's order.", "The polarisation is averaged over about 0.1 eV.", "Without a U, r²SCAN+rVV10 can turn an insulating sulfide or selenide with moments into a metal, as r²SCAN did GaV₄S₈ in our tests, though most such metals had no gap in HSE06 either.", "r²SCAN+rVV10 can give a metal moments that are too large, or that the real one lacks, and can choose the wrong order."], "caution": "Some of these results are doubtful; see the notes after them.", "structure": {"cell": {"a": 12.119, "b": 9.065, "c": 6.605}, "sites": [["Rb", "8g", 0.1514, 0.1659, 0.25], ["Cr", "4c", 0, 0.5791, 0.25], ["Se", "4c", 0, 0.8354, 0.25], ["Se", "8e", 0.3631, 0, 0]], "relaxed_in": "r²SCAN+rVV10", "starting_structure": "a calculated one from the Alexandria database"}, "values": {"magnetic_order": "ferromagnetic", "kind_of_order_is_decided_in_this_method": true, "net_moment_μB_per_formula_unit": 2.0, "magnetisation_T": 0.13, "site_moments_μB": {"Cr": 2.34, "Se1": -0.11, "Se2": -0.15}, "spin_polarisation_at_fermi_level_percent": 100, "whole_band_gap_of_the_insulating_spin_eV": 1.6, "list_of_orders": [{"order": "parallel spins", "energy_meV_per_magnetic_atom": 0}, {"order": "spins opposed in none of the Cr–Cr pairs at 3.60 Å and half at 7.56 Å", "energy_meV_per_magnetic_atom": 18.9}, {"order": "spins opposed in none of the Cr–Cr pairs at 3.60 Å and all at 7.56 Å", "energy_meV_per_magnetic_atom": 23}, {"order": "spins opposed in all of the Cr–Cr pairs at 3.60 Å and half at 7.56 Å", "energy_meV_per_magnetic_atom": 63}]}, "ground_state": {"method": "r²SCAN+rVV10", "program": "dft", "energy_above_hull_meV_per_atom": 76}, "notes_on_the_results": {"notes": ["By their coarse meshes of k-points, the list's energies can be several meV off.", "Another structure of this formula, one from Alexandria in space group C2/c, lies 13 meV per atom below the crystal.", "This is the lowest state found from eight collinear starts. The list's distances and energies, per Cr, are from rougher runs with fewer k-points, on the structure relaxed from parallel spins. With the full k-points, and relaxed only where that promised a gain, the best other state lies 19.8 meV per Cr higher. The list leaves out further states, from +65 up.", "It is a half-metal, with its gap in the minority spin."]}}